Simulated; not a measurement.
{"formula": "Mg14TiVO16", "space_group": "Pmmm", "property": "effective masses", "method": {"name": "r²SCAN+U without spin–orbit coupling or phonons, as the bare bands' conductivity masses, averaged over each edge's carriers at 300 K", "program": "The DFT code and BoltzTraP2 26.3.1"}, "notes": ["A carrier's mass is the harmonic mean over directions.", "The distance to the next band is the least at one k-point, among the states within 0.1 eV of the edge.", "The moments are held in their order, which a real crystal may have lost at 300 K. Another order, even of nearly the same energy, can halve or double a heavy mass.", "Values are capped at 50 mₑ. A heavier mass is only rough, and the interpolation's noise can make it far too light.", "The calculated cell is nearly 32 copies of a smaller one. That folds the bands, so the next band can be the same one, brought from another wavevector.", "These masses can depend strongly on the U, and with the same U two codes differed by a quarter in one of our tests. Real carriers in such a crystal may hop as small polarons, which are left out.", "The remaining notes are on the crystal's structure and ground state.", "In our tests on oxides, the gap in r²SCAN with a U missed measured ones by 0.5 eV on average, and was about as often too wide as too narrow.", "r²SCAN+U can choose the wrong magnetic order, or give one to a crystal that really has none."], "caution": "Some of these results are doubtful; see the notes after them.", "values": {"electron_mass_mₑ": 0.38, "electron_masses_by_direction_mₑ": {"along b": 0.36, "along c": 0.38, "along a": 0.38}, "electron_density_of_states_mass_mₑ": 0.37, "effective_density_of_conduction_states_at_300_K_per_cm3": 5.7e+18, "distance_to_the_next_conduction_band_of_its_spin_eV": 0.3, "hole_mass_mₑ": 26, "hole_masses_by_direction_mₑ": {"along a": 14, "along c": 28, "along b": "over 50"}, "hole_density_of_states_mass_mₑ": 17, "effective_density_of_valence_states_at_300_K_per_cm3": 1.8e+21, "distance_to_the_next_valence_band_of_its_spin_eV": 0.0}, "structure": {"cell": {"a": 4.229, "b": 8.49, "c": 8.457}, "sites": [["Mg", "1a", 0, 0, 0], ["Mg", "1c", 0, 0, 0.5], ["Mg", "2o", 0.5, 0.2474, 0], ["Mg", "2p", 0.5, 0.2483, 0.5], ["Mg", "2s", 0.5, 0, 0.2499], ["Mg", "2t", 0.5, 0.5, 0.2531], ["Mg", "4u", 0, 0.2478, 0.2494], ["Ti", "1e", 0, 0.5, 0], ["V", "1g", 0, 0.5, 0.5], ["O", "1b", 0.5, 0, 0], ["O", "1d", 0.5, 0, 0.5], ["O", "1f", 0.5, 0.5, 0], ["O", "1h", 0.5, 0.5, 0.5], ["O", "2m", 0, 0.2387, 0], ["O", "2n", 0, 0.2452, 0.5], ["O", "2q", 0, 0, 0.2516], ["O", "2r", 0, 0.5, 0.2506], ["O", "4v", 0.5, 0.2511, 0.2503]], "relaxed_in": "r²SCAN+U (U = 1.4 eV on Ti and 1 eV on V)", "starting_structure": "a calculated one from the Alexandria database"}, "ground_state": {"method": "r²SCAN+U", "program": "dft", "energy_above_hull_meV_per_atom": 49, "magnetic_order": "antiferromagnetic"}, "notes_on_the_results": {"notes": ["Holes: 13.7 mₑ along a, 28.1 along c and 140 along b, with a harmonic mean of 25.9. Their density-of-states mass, with all bands and valleys, is 17.1 mₑ. At the edge's own wavevector, the next band of its spin lies 0.02 eV lower. Among the states within 0.1 eV of the edge, that vertical distance falls to zero.", "The remaining notes are on the crystal's structure and ground state.", "The lowest calculated mixture of competing phases rests on the fitted energy of V, with which that metal's compounds are usually off by 0.1 eV for each of its atoms, and seldom by over 0.3. Alloys and other metal-rich compounds of V are left out in r²SCAN+U, and one of them might lower the mixture."], "on_the_method": {"known_error": "We have no test on magnets or on bands as narrow as its holes', whose masses depend strongly on the functional and the U, and whose real carriers often hop as small polarons."}}, "run_times": {"this_property": ["r²SCAN+U single point with band energies, 7 runs (64 atoms, 96 k-points, spin-polarised): from 38 s (bands at 1 k-point) to 6.8 min (bands at 320 k-points) on 16 vCPUs (AMD EPYC), summing to 22 min.", "BoltzTraP2, band interpolation and Boltzmann transport (64 atoms, 8 bands, 243 irreducible k-points): 5 s on 4 vCPUs (AMD EPYC).", "Together these used 5.7 vCPU-hours."]}}